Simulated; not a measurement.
{"formula": "GaAlP2", "space_group": "P-4m2", "property": "point defect", "of": {"defect": "Ni on Ga's site"}, "method": {"name": "r²SCAN supercell at one k-point, searched from several starting structures in PBEsol, corrected for its size, and set against HSE06's band edges", "program": "VASP 6.6.1, with our DFT code for the band edges and the permittivity, and pydefect 0.10.1 for the correction", "known_error": "Twenty-nine levels of Ti to Cu, nearly all in tetrahedral semiconductors, were 0.2 eV from measured ones on average, but both in gaps of over 3.5 eV were 0.8 too high; formation energies were 0.5 eV off for Schottky and Frenkel pairs, nearly all in halides, and a like calculation of neutral oxygen vacancies was 0.8 eV off."}, "notes": ["Charges from +3 to −3 were calculated, in a supercell of 48 atoms whose images lie 10.2 Å apart. There, at one mean-value k-point, away from Γ, VASP relaxed 31 defect structures with PBEsol, and then, with r²SCAN, the best at each charge that the defect held. A relaxation stops, often at its first step in the second functional, once it is predicted to gain under 4 meV more in the first or 8 meV in the second, and that gain is counted. One that runs out of steps may have up to 50 meV left. The size correction (after Kumagai and Oba) uses a static permittivity of 10.4 to 10.5 by axis.", "Where Ni has a partly filled d or f shell, its levels are less sure, since r²SCAN misplaces such a shell.", "The remaining notes are on the crystal's structure and ground state.", "The gap in r²SCAN is typically 20 to 30% too narrow, by our tests."], "caution": "Some of these results are doubtful; see the notes after them.", "values": {"host_band_gap_eV": 2.29, "stable_charges": [1, 0, -1, -2], "transition_levels": [{"charges": "+1/0", "above_valence_band_eV": 0.05, "below_conduction_band_eV": 2.24}, {"charges": "0/-1", "above_valence_band_eV": 0.96, "below_conduction_band_eV": 1.33}, {"charges": "-1/-2", "above_valence_band_eV": 1.96, "below_conduction_band_eV": 0.32}], "formation_energy_with_fermi_level_at_valence_band_top_eV": {"+2": 1.98, "+1": 1.74, "0": 1.78, "-1": 2.74, "-2": 4.7, "-3": 7.47}, "formation_energy_with_fermi_level_in_mid_gap_eV": 1.6, "growth_for_these_energies": {"favours_the_defect": "most", "chemical_potentials_from_elements_at_0_K_eV": {"Ni": -0.66, "Ga": -0.74}, "in_equilibrium_with": ["solid AlP from the Materials Project", "solid Ni₅P₄ from the Materials Project", "solid NiP₂ from the Materials Project"]}, "unpaired_electrons": {"+1": 0, "0": 3, "-1": 2, "-2": 1}, "capture_of_a_carrier": {"charge_before": 0, "captures": "electron", "zero_phonon_line_eV": 1.33, "relaxation_energy_eV": 0.28, "mean_phonon_energy_meV": 29, "huang_rhys_factor": 9.8, "classical_barrier_to_nonradiative_capture_eV": 0.96, "emission_peak_if_radiative_eV": 1.04, "emission_width_at_300_K_eV": 0.3}}, "structure": {"cell": {"a": 3.867, "c": 5.464}, "sites": [["Ga", "1a", 0, 0, 0], ["Al", "1c", 0.5, 0.5, 0.5], ["P", "2g", 0, 0.5, 0.2501]], "relaxed_in": "r²SCAN", "starting_structure": "a calculated one from the Materials Project"}, "ground_state": {"method": "r²SCAN", "program": "our DFT code", "energy_above_hull_meV_per_atom": 4, "magnetic_order": "none"}, "notes_on_the_results": {"notes": ["Aligned by the mean electrostatic potential, HSE06's valence-band top lies 0.29 eV below r²SCAN's, and its conduction-band bottom 0.11 eV above r²SCAN's, whose gap is 1.89 eV with the supercell's settings. Unless it is said below, a deep level stays put while those edges move, so its depth changes by that edge's shift.", "At a charge of −1, with two unpaired electrons and 74% of the atoms' spin on one Ni, it has 4 P at 2.27 Å, where Ga had 4 P at 2.37 Å. At a charge of −2, with one unpaired electron and 80% of the atoms' spin on one Ni, it has 4 P at 2.24 Å, where Ga had 4 P at 2.37 Å. At a charge of 0, with three unpaired electrons and 61% of the atoms' spin on one Ni, it has 4 P at 2.27 Å, where Ga had 4 P at 2.37 Å. At a charge of +1, it has 4 P at 2.19 to 2.25 Å, where Ga had 4 P at 2.37 Å.", "These energies put the crystal 4 meV per atom above its competing phases of other formulas, which is within the functional's error, so it is taken as level with them, which narrows the chemical potentials' range or fixes them.", "At a charge of 0 the defect can capture an electron from the conduction-band bottom, which frees 1.33 eV. The atoms then move, by 1.7 amu^½ Å in mass-weighted distance, and give 0.28 eV to phonons, so the emission peaks at 1.04 eV. Of that relaxation, 0.06 eV is the correction for the cell's size, mostly for the ions' polarisation beyond it. The motion and its forces are only those within the cell. By the forces that set off that motion, the phonons' mean energy is 29 meV, and so the Huang–Rhys factor is 9.8. That makes the band 0.21 eV wide at half its height in the cold, and 0.30 eV at 300 K. The two states' parabolas cross 0.96 eV up, which is the classical barrier to capture without light. Any error in HSE06's gap passes into these energies. Stiff modes rule the phonons' mean energy, so the Huang–Rhys factor is a lower bound. This isn't the light of a transition within Ni's own d or f shells, which wasn't calculated. In our tests in GaN, this method's emission peaks were 0.15 to 0.9 eV too low.", "With the Fermi level at the valence-band top, the formation energy is 2.83 eV at a charge of +3. By these runs that charge is never stable, and in a larger cell the defect may not keep it.", "At a charge of +2, where it isn't stable, the last carriers may be the band's own, which only so small a cell holds near the defect. The size correction reaches 1.7 eV, so the energy at a charge of −3 is less sure. The level (+1/0) lies inside r²SCAN's own valence band, and would leave the gap if it moved with that edge to HSE06's. The level (+1/0) lies so near the valence-band top that the charge +1 may not be stable. Only the nearest neighbours are listed, so longer bonds may be left out.", "Another form of this crystal is 1 meV per atom lower, so this one may be unstable to a distortion that this supercell can't hold."]}, "run_times": {"this_property": ["Our DFT code, r²SCAN single point (4 atoms, 108 k-points): 3 s on 4 vCPUs (AMD EPYC 9R45).", "Our DFT code, HSE06 single point with band energies (4 atoms, 108 k-points, bands at 1 k-point): 12 s on 16 vCPUs (Intel Xeon).", "Our DFT code, r²SCAN single point with band energies (4 atoms, 216 k-points, bands at 4 k-points): 5 s on 4 vCPUs (Intel Xeon 6975P-C).", "Our DFT code, r²SCAN DFPT Γ-point phonons, permittivity and Born charges with their ground state (4 atoms, 245 k-points, 700-point k-mesh for the density and further k-points of its own for the field's response): 22 s on 4 vCPUs (Intel Xeon 6975P-C).", "pydefect, finite-size charge corrections, 35 runs: 1 to 4 s each on 4 vCPUs (AMD EPYC), summing to 73 s.", "Its runs, timed or not, include those on the perfect crystal, and any on an element, but not those behind its hull of competing phases."]}}